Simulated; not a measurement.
{"reaction": "[Hf(OH)₄(H₂O)₂] + C₃H₇NO₃ ⇌ [Hf(C₃H₆NO₃)(OH)₃(H₂O)] + 2 H₂O", "what": "Exchange of hydroxide, oxide or water for C₃H₇NO₃, to give Hf(IV) with 1 × L-serinate, at a net charge of 0", "ligand": {"name": "L-serinate", "as_a_neutral_molecule": "C₃H₇NO₃", "SMILES_without_its_movable_protons,_and_with_its_donors_numbered": "[NH2:1][C@@H](C[O-:4])C([O-:2])=[O:3]"}, "about": "An equilibrium in water at 25 °C and infinite dilution, of the sort that decides what wet etches, cleans and polishes dissolve and keep in solution. A complex here has one central atom, and is given in its lowest form found, with whatever number of bound waters that has. Ions and ligands are crossed to fill series, so many of these species would really precipitate, polymerise or react further, or form too slowly to be seen, and none of that is considered.", "series": ["Exchange of hydroxide, oxide or water for C₃H₇NO₃, to give M(IV) with 1 × L-serinate, at a net charge of 0", "Exchange of hydroxide, oxide or water for L, with a charge of 0, to give Hf(IV) with 1 × L, at a net charge of 0", "Exchange of hydroxide, oxide or water for C₃H₇NO₃, to give Hf(IV) with n × L-serinate, at a net charge of 0", "Exchange of hydroxide, oxide or water for C₃H₇NO₃, to give Hf(IV) with 1 × L-serinate, at a net charge of q"], "method": {"solvent": "There are two models of the water, both inside a continuum. The fuller one gives each solute 12 explicit outer waters, beyond any that are bound to its centre. The other has no outer waters. The continuum has no hydrogen bonds, and hydrates small or highly charged ions too weakly, so without outer waters a reaction that neutralises charge is often too favourable by many powers of ten.", "structures": "The learned potential OrbMol-v2, with a cheap continuum and corrections from DFT, searched the number of bound waters, the donors, the protons' places, the shape and the conformation. The lowest forms were then relaxed in B3LYP-D4 by PySCF, in C-PCM water with SMD's radii, with def2-SVP on H to F, def2-TZVP on heavier atoms (less the main groups' f functions), and diffuse functions on N, chalcogens and halogens. They were ranked by their free energy in ωB97M-V, the main method, less 8 kJ/mol for each bound water, which is our estimate of its gain from outer waters. The lowest was given outer waters, as were any close second and any likely form with one or two more bound waters, which may last only among outer ones. The lowest of those was then taken, by that method and the potential's vibrations, or by DFT's own where those were in doubt. It's used in every method. The model with no outer waters uses the form from which that cluster was begun, which needn't be its own lowest. Except under its clusters, a species is described below as it is with no outer waters.", "outer_waters": "The learned potential searched about 250 arrangements of the outer waters on that form, and B3LYP-D4 relaxed the whole of the likeliest cluster in which the solute keeps its protons and ligands. Its vibrations are from one-sided differences of DFT's forces, less the potential's estimate of their anharmonic error. A solute X has the chemical potential of X(H₂O)₁₂, less that of (H₂O)₁₂ at a twelfth of the liquid's concentration. One minimum so stands for the liquid's many arrangements. Bound waters may come off as it relaxes, which leaves more than 12 outer ones, and those further ones are subtracted at water's own chemical potential. The solute's conformation isn't searched again among the waters, so it may keep an inner hydrogen bond that they would really open. A free ligand, or an ion with only water's ligands, usually has the mean of two or three independent searches. Any CCSD(T) value with outer waters is ωB97M-V's, plus what CCSD(T) changes in the reaction without them, in which each proton is for this counted as H₃O⁺ less H₂O. There is none if a species has another form among the waters.", "free_energies": "All methods share the terms for nuclear motion: a rigid rotor with B3LYP-D4's unscaled harmonic vibrations, from differences of its forces, with Grimme's free-rotor entropy for modes under about 100 cm⁻¹. Small imaginary wavenumbers, which waters' nearly free turns often give, count as real. The terms include the spin's multiplicity and the symmetry number, which for a complex and its clusters is that of its donors on the nearest ideal polyhedron, halved if it's chiral and its ligand isn't. A linear complex has the whole molecule's, if that is larger. Other forms, conformers and orbital degeneracy aren't counted. Solutes are at 1 mol/L, and water is the pure liquid.", "stand_ins": "So it searched again, with a closed-shell element standing in for the centre, for the outer waters of [Hf(OH)₄(H₂O)₂], and for the outer waters of [Hf(C₃H₆NO₃)(OH)₃(H₂O)]. DFT relaxed both results with the real element, and the second was taken if it was clearly lower or a new form.", "further_searches": "DFT also relaxed a form of [Hf(C₃H₆NO₃)(OH)₃(H₂O)] that was taken from a like ion or from a second search, and compared it with outer waters.", "energies": "Final energies are single points by PySCF, in the def2-TZVPD basis with density fitting, in SMD's continuum of water at 25 °C, with SMD18's radii for Br and I and at least 2 Å for each metal. Elements past Kr have def2's scalar-relativistic core potentials, and there is no other relativity, no spin–orbit coupling and no counterpoise correction. The second continuum is C-PCM, with 1.2 times the van der Waals radii (1.32 Å for H, and at least 2.4 Å for metals) and no surface tensions. The values in a vacuum are on the same structures. There most ions with two or more negative charges don't bind their last electrons, which only the basis holds in. CCSD(T) is a composite estimate of its basis limit in a vacuum, with ωB97M-V's solvation energy added: Hartree–Fock in quadruple zeta, MP2's correlation extrapolated from triple and quadruple zeta (both by PySCF), and Psi4's DLPNO-CCSD(T) less its local MP2 in triple zeta, with its normal cut-offs, but for a tight one on pairs and looser ones on triples. The bases are jun-cc-pV(n+d)Z for H, B to F and Al to Cl, cc-pwCVnZ for the d block, and aug-cc-pwCVnZ less its highest diffuse shell for the heavier p block, with core potentials from Cu on. The d block's outer cores and the heavier p block's d shells are correlated, and other cores are frozen. On 14 small reactions of ours, the local approximation was 0.014 eV (0.6% of their mean size) from canonical CCSD(T) on average, and at most 0.04 eV (3%), and bound every complex a little too weakly.", "water": "With outer waters, a water molecule's chemical potential is the step from (H₂O)₁₂ to (H₂O)₁₃, by the means of about 16 searches of each. Without them, it's that of one molecule in the continuum, at 55.34 mol/L.", "properties": "Charges, spins and Wiberg's bond orders are of ωB97M-V's orbitals in SMD, in intrinsic atomic orbitals that are built on the free atoms' Hartree–Fock orbitals. The frontier levels are that calculation's too, where the lowest empty one is often a diffuse state, and the dipole is about the centre of mass.", "tests": "Of 464 species that were searched again with twice the starts, 13 came out over 14 kJ/mol lower with outer waters, which is 2.5 powers of ten in a constant, and 13 as much higher. The largest fall was 25 kJ/mol. Of 925 searches of outer waters on ions that had several, 1 ended over 25 kJ/mol above their middle one, or the lower of two. Such a stray is left out, but wouldn't be noticed in a complex with a ligand, which nearly always has only one. In 189 reactions with no outer waters, ωB97M-V/def2-QZVPPD was 2.9 kJ/mol from the main method on average (4.2% of their free energies' mean size). In 189 reactions with no outer waters, ωB97M-V by Psi4 was 0.9 kJ/mol from the main method on average (1.3% of their free energies' mean size).", "runs": "The runs below include those on rival forms, whose warnings needn't apply to the forms that are used."}, "results": [{"model": "with 12 outer waters", "equation": "[Hf(OH)₄(H₂O)₂] + C₃H₇NO₃ ⇌ [Hf(C₃H₆NO₃)(OH)₃(H₂O)] + 2 H₂O", "known_error": "We found too few measured constants of this sort to check it. As a rough guide, this is the check of our binding constants. Against 553 binding constants that were measured, or follow from measured constants, ωB97M-V's values with 12 outer waters were 2.5 powers of ten off on average (50% of their mean size), with a mean error of +1.8.", "scatter": "Independent searches of one solute's outer waters scatter by about 6 kJ/mol, which here is a standard deviation of about 1.3 in the value.", "log₁₀ K of exchange": {"ωB97M-V": 4.9, "PBE0-D3(BJ)": 5.7, "r²SCAN-D4": 4.5, "CCSD(T)": 5.1}, "agreement": "The 4 methods agree in sign, and span 1.2, or 24% of ωB97M-V's value. They share the structures and the model of the water, whose errors aren't in that spread."}, {"model": "with no outer waters", "equation": "[Hf(OH)₄(H₂O)₂] + C₃H₇NO₃ ⇌ [Hf(C₃H₆NO₃)(OH)₃(H₂O)] + 2 H₂O", "known_error": "We found too few measured constants of this sort to check it. As a rough guide, this is the check of our binding constants. Against 553 binding constants that were measured, or follow from measured constants, ωB97M-V's values with no outer waters were 9.3 powers of ten off on average (185% of their mean size), with a mean error of +9.3.", "log₁₀ K of exchange": {"ωB97M-V": 3.8, "PBE0-D3(BJ)": 4.2, "r²SCAN-D4": 3.4, "LC-ωPBE-D3(BJ)": 4.4, "CCSD(T)": 4.0}, "agreement": "The 5 methods agree in sign, and span 1.0, or 26% of ωB97M-V's value. They share the structures and the model of the water, whose errors aren't in that spread.", "in_another_continuum": {"ωB97M-V in C-PCM": 5.5}}], "free_energy's_parts_kJ_per_mol": {"ωB97M-V energy in a vacuum": -65.4, "ωB97M-V SMD solvation": 44.4, "B3LYP-D4 nuclear motion, with spin and symmetry": -0.7, "total with no outer waters": -21.8, "ωB97M-V change to the model with outer waters": -6.2, "total with 12 outer waters": -27.9}, "species": [{"species": "[Hf(OH)₄(H₂O)₂]", "spin": "singlet", "coordination_number": 6, "shape": "distorted octahedral", "opposite_each_other": ["H₂O and OH", "H₂O and OH", "OH and OH"], "bonds_to_the_centre": [{"donor": "OH", "B3LYP-D4_lengths_Å": [2.021, 2.024, 2.038, 2.04], "ωB97M-V_bond_orders": [0.82, 0.81, 0.76, 0.76]}, {"donor": "H₂O", "B3LYP-D4_lengths_Å": [2.356, 2.368], "ωB97M-V_bond_orders": [0.29, 0.28]}], "ωB97M-V_charges_e": {"Hf": 1.69, "H₂O, on average": 0.17, "OH, on average": -0.51}, "most_positive_proton": {"on": "O", "ωB97M-V_charge_e": 0.435, "B3LYP-D4_bond_length_Å": 0.971}, "ωB97M-V_levels_eV": {"highest filled": -10.552, "lowest empty": 0.599}, "ωB97M-V_dipole_D": 15.72, "ωB97M-V_SMD_solvation_energy_kJ_per_mol": -217.2, "CCSD_T1_diagnostic": 0.015, "B3LYP-D4_zero_point_energy_kJ_per_mol": 253.5, "symmetry_number": 2, "searched": {"relaxations by the learned potential": 264, "constitutions ranked by DFT": 9, "forms that DFT began to relax": 6}, "other_forms": [{"form": "[Hf(OH)₄(H₂O)]", "spin": "singlet", "shape": "trigonal bipyramidal", "donors": {"OH": 4, "H₂O": 1}, "free_energy_above_it_with_no_outer_waters_kJ_per_mol": {"ωB97M-V": 10.7, "PBE0-D3(BJ)": 4.7, "r²SCAN-D4": 11.2, "LC-ωPBE-D3(BJ)": 7.1}}], "its_clusters_with_outer_waters": [{"hydrogen_bonds_given_to_the_outer_waters": 7, "hydrogen_bonds_taken_from_them": 5, "ωB97M-V_charge_on_them_e": 0.03, "B3LYP-D4_bonds_to_the_centre_Å": {"OH": [1.998, 2.036, 2.067, 2.097], "H₂O": [2.283, 2.369]}, "ωB97M-V_chemical_potential_less_that_with_no_outer_waters_kJ_per_mol": -18.2}, {"hydrogen_bonds_given_to_the_outer_waters": 8, "hydrogen_bonds_taken_from_them": 5, "ωB97M-V_charge_on_them_e": 0.0, "B3LYP-D4_bonds_to_the_centre_Å": {"OH": [2.013, 2.021, 2.071, 2.114], "H₂O": [2.293, 2.334]}, "ωB97M-V_chemical_potential_less_that_with_no_outer_waters_kJ_per_mol": -17.4}, {"hydrogen_bonds_given_to_the_outer_waters": 6, "hydrogen_bonds_taken_from_them": 4, "ωB97M-V_charge_on_them_e": 0.13, "B3LYP-D4_bonds_to_the_centre_Å": {"OH": [2.0, 2.057, 2.061, 2.087], "H₂O": [2.28, 2.326]}, "ωB97M-V_chemical_potential_less_that_with_no_outer_waters_kJ_per_mol": -18.5}]}, {"species": "C₃H₇NO₃", "spin": "singlet", "the_ligands'_movable_protons_are_on": {"amine N": 1, "alcohol O": 1}, "most_positive_proton": {"on": "O", "ωB97M-V_charge_e": 0.405, "B3LYP-D4_bond_length_Å": 0.97}, "ωB97M-V_most_negative_donor's_charge_e": -0.75, "ωB97M-V_levels_eV": {"highest filled": -9.999, "lowest empty": 0.937}, "ωB97M-V_dipole_D": 13.22, "ωB97M-V_SMD_solvation_energy_kJ_per_mol": -175.7, "CCSD_T1_diagnostic": 0.0145, "B3LYP-D4_zero_point_energy_kJ_per_mol": 299.2, "symmetry_number": 1, "searched": {"relaxations by the learned potential": 352, "constitutions ranked by DFT": 6, "forms that DFT began to relax": 13}, "its_clusters_with_outer_waters": [{"hydrogen_bonds_given_to_the_outer_waters": 4, "hydrogen_bonds_taken_from_them": 5, "ωB97M-V_charge_on_them_e": -0.11, "ωB97M-V_chemical_potential_less_that_with_no_outer_waters_kJ_per_mol": -10.9}, {"hydrogen_bonds_given_to_the_outer_waters": 3, "hydrogen_bonds_taken_from_them": 4, "ωB97M-V_charge_on_them_e": -0.07, "ωB97M-V_chemical_potential_less_that_with_no_outer_waters_kJ_per_mol": -5.3}, {"hydrogen_bonds_given_to_the_outer_waters": 3, "hydrogen_bonds_taken_from_them": 5, "ωB97M-V_charge_on_them_e": -0.07, "ωB97M-V_chemical_potential_less_that_with_no_outer_waters_kJ_per_mol": 4.1}]}, {"species": "[Hf(C₃H₆NO₃)(OH)₃(H₂O)]", "spin": "singlet", "coordination_number": 6, "shape": "distorted octahedral", "opposite_each_other": ["H₂O and OH", "OH and alcohol O of C₃H₆NO₃", "OH and carboxyl O of C₃H₆NO₃"], "bonds_to_the_centre": [{"donor": "alcohol O of C₃H₆NO₃", "B3LYP-D4_lengths_Å": [2.047], "ωB97M-V_bond_orders": [0.71]}, {"donor": "carboxyl O of C₃H₆NO₃", "B3LYP-D4_lengths_Å": [2.236], "ωB97M-V_bond_orders": [0.39]}, {"donor": "OH", "B3LYP-D4_lengths_Å": [2.028, 2.03, 2.038], "ωB97M-V_bond_orders": [0.8, 0.79, 0.77]}, {"donor": "H₂O", "B3LYP-D4_lengths_Å": [2.431], "ωB97M-V_bond_orders": [0.23]}], "ωB97M-V_charges_e": {"Hf": 1.66, "C₃H₆NO₃": -0.33, "H₂O": 0.19, "OH, on average": -0.51}, "the_ligands'_movable_protons_are_on": {"amine N": 1}, "most_positive_proton": {"on": "O", "ωB97M-V_charge_e": 0.439, "B3LYP-D4_bond_length_Å": 0.972}, "ωB97M-V_levels_eV": {"highest filled": -9.813, "lowest empty": 0.688}, "ωB97M-V_dipole_D": 21.7, "ωB97M-V_SMD_solvation_energy_kJ_per_mol": -287.0, "CCSD_T1_diagnostic": 0.0154, "B3LYP-D4_zero_point_energy_kJ_per_mol": 433.1, "symmetry_number": 1, "searched": {"relaxations by the learned potential": 220, "constitutions ranked by DFT": 32, "forms that DFT began to relax": 9}, "other_forms": [{"form": "[Hf(C₃H₅NO₃)(OH)₂(H₂O)₂]", "spin": "singlet", "shape": "capped octahedral", "donors": {"amine N of C₃H₅NO₃": 1, "alcohol O of C₃H₅NO₃": 1, "carboxyl O of C₃H₅NO₃": 1, "H₂O": 2, "OH": 2}, "free_energy_above_it_with_no_outer_waters_kJ_per_mol": {"ωB97M-V": -7.8, "PBE0-D3(BJ)": -1.2, "r²SCAN-D4": -3.6, "LC-ωPBE-D3(BJ)": -4.6}}, {"form": "[Hf(C₃H₇NO₃)(OH)₄(H₂O)]", "spin": "singlet", "shape": "octahedral", "donors": {"carboxyl O of C₃H₇NO₃": 1, "OH": 4, "H₂O": 1}, "the_ligands'_movable_protons_are_on": {"amine N": 1, "alcohol O": 1}, "free_energy_above_it_with_no_outer_waters_kJ_per_mol": {"ωB97M-V": 11.5, "PBE0-D3(BJ)": 12.6, "r²SCAN-D4": 8.4, "LC-ωPBE-D3(BJ)": 15.3}}, {"form": "[Hf(C₃H₆NO₃)(OH)₃(H₂O)]", "spin": "singlet", "shape": "octahedral", "donors": {"amine N of C₃H₆NO₃": 1, "carboxyl O of C₃H₆NO₃": 1, "OH": 3, "H₂O": 1}, "the_ligands'_movable_protons_are_on": {"alcohol O": 1}, "free_energy_above_it_with_no_outer_waters_kJ_per_mol": {"ωB97M-V": -17.1, "PBE0-D3(BJ)": -16.8, "r²SCAN-D4": -12.0, "LC-ωPBE-D3(BJ)": -18.0}}], "B3LYP-D4_harmonic_wavenumbers_cm⁻¹": "25 50 72 84 113 125 136 147 168 172 189 195 205 210 226 231 236 273 313 330 358 373 396 411 428 439 476 497 523 535 568 591 756 809 856 923 970 1051 1108 1135 1171 1266 1332 1366 1384 1429 1460 1515 1566 1608 1613 1651 2986 3029 3143 3168 3439 3493 3738 3814 3829 3846 3857", "B3LYP-D4_atoms_Å": "Hf 0.000 0.000 0.000; N -1.772 1.299 -3.190; C -2.349 -0.009 -2.741; C -1.256 -1.089 -2.757; O -0.225 -0.827 -1.859; C -2.962 0.152 -1.337; O -2.150 0.471 -0.397; O -4.173 -0.050 -1.182; H -1.354 1.206 -4.126; H -2.493 2.030 -3.252; H -3.139 -0.274 -3.453; H -0.870 -1.158 -3.793; H -1.756 -2.051 -2.534; O 0.229 2.050 -1.288; O -0.376 -1.679 1.073; O -0.229 1.271 1.577; O 2.029 -0.026 -0.015; H -1.027 1.638 -2.542; H 1.109 2.186 -1.677; H 0.035 2.858 -0.784; H -0.329 -2.551 0.657; H -0.973 1.842 1.805; H 2.581 -0.248 -0.776", "forms_compared_with_outer_waters": {"about": "Each is from its own search, and as DFT left it. Their free energies are by ωB97M-V and the learned potential's vibrations, and are unsure by about 10 kJ/mol. ", "forms": [{"form": "[Hf(C₃H₆NO₃)(OH)₃(H₂O)]", "spin": "singlet", "shape": "octahedral", "donors": {"alcohol O of C₃H₆NO₃": 1, "carboxyl O of C₃H₆NO₃": 1, "H₂O": 1, "OH": 3}, "the_ligands'_movable_protons_are_on": {"amine N": 1}, "free_energy_kJ_per_mol": 0}, {"form": "[Hf(C₃H₅NO₃)(OH)₂(H₂O)₂]", "spin": "singlet", "shape": "capped octahedral", "donors": {"amine N of C₃H₅NO₃": 1, "alcohol O of C₃H₅NO₃": 1, "carboxyl O of C₃H₅NO₃": 1, "H₂O": 2, "OH": 2}, "free_energy_kJ_per_mol": 5}, {"form": "[Hf(C₃H₆NO₃)(OH)₃(H₂O)]", "spin": "singlet", "shape": "octahedral", "donors": {"amine N of C₃H₆NO₃": 1, "carboxyl O of C₃H₆NO₃": 1, "OH": 3, "H₂O": 1}, "the_ligands'_movable_protons_are_on": {"alcohol O": 1}, "free_energy_kJ_per_mol": 8}, {"form": "[Hf(C₃H₇NO₃)(OH)₄(H₂O)]", "spin": "singlet", "shape": "octahedral", "donors": {"carboxyl O of C₃H₇NO₃": 1, "OH": 4, "H₂O": 1}, "the_ligands'_movable_protons_are_on": {"amine N": 1, "alcohol O": 1}, "free_energy_kJ_per_mol": 25}]}, "its_clusters_with_outer_waters": [{"hydrogen_bonds_given_to_the_outer_waters": 5, "hydrogen_bonds_taken_from_them": 6, "ωB97M-V_charge_on_them_e": -0.08, "B3LYP-D4_bonds_to_the_centre_Å": {"alcohol O of C₃H₆NO₃": [2.077], "carboxyl O of C₃H₆NO₃": [2.196], "OH": [2.039, 2.047, 2.069], "H₂O": [2.295]}, "ωB97M-V_chemical_potential_less_that_with_no_outer_waters_kJ_per_mol": -46.3}], "the_first_cluster's_B3LYP-D4_atoms_Å": "Hf 0.000 0.000 0.000; N -0.916 1.710 -3.324; C -1.832 0.566 -3.046; C -1.021 -0.737 -2.947; O -0.026 -0.680 -1.962; C -2.604 0.843 -1.745; O -1.918 0.834 -0.668; O -3.830 1.047 -1.777; H -0.362 1.557 -4.197; H -1.438 2.604 -3.383; H -2.542 0.495 -3.878; H -0.569 -0.931 -3.936; H -1.737 -1.555 -2.748; O 0.660 1.984 -0.946; O -0.972 -1.636 0.755; O -0.300 1.128 1.708; O 1.942 -0.550 0.294; H -0.229 1.818 -2.548; H 1.610 2.201 -1.143; H 0.166 2.807 -0.674; H -1.033 -2.453 0.240; H -1.008 1.806 1.714; H 2.407 -1.168 -0.286; O 3.714 1.383 1.021; H 3.114 1.959 1.558; H 3.129 0.612 0.803; O 1.352 5.119 0.852; H 0.549 4.853 0.347; H 2.051 5.196 0.185; O -4.457 1.290 1.017; H -4.046 0.476 1.402; H -4.311 1.203 0.048; O -3.219 -0.920 2.170; H -2.486 -1.230 1.581; H -2.722 -0.557 2.936; O 1.786 2.812 2.396; H 1.633 3.625 1.864; H 1.039 2.207 2.160; O -0.894 4.067 -0.343; H -1.433 4.166 -1.159; H -1.510 3.730 0.354; O 2.306 0.093 -3.187; H 1.495 -0.195 -2.694; H 2.688 0.811 -2.644; O 3.255 2.225 -1.492; H 3.671 3.065 -1.735; H 3.574 2.002 -0.573; O 0.982 1.120 -5.344; H 1.457 1.884 -5.704; H 1.561 0.772 -4.616; O -2.426 2.997 1.648; H -3.216 2.430 1.438; H -2.672 3.531 2.418; O -2.409 4.090 -2.702; H -3.320 3.809 -2.515; H -2.499 4.914 -3.206; O -1.351 0.152 4.013; H -0.859 0.454 3.202; H -0.813 -0.563 4.383"}], "run_times": ["a search by a learned potential (OrbMol-v2, with a cheap continuum), with single points by B3LYP-D4 in C-PCM water in PySCF, 3 runs (3 to 18 atoms): 18 to 208 s each on 8 vCPUs (AMD EPYC).", "relaxation of the likeliest forms by B3LYP-D4 in C-PCM water, in PySCF, 2 runs (18 to 26 atoms): 314 to 946 s each on 8 vCPUs (AMD EPYC, Intel Xeon).", "a search by a learned potential (OrbMol-v2, with a cheap continuum), with single points and forces by B3LYP-D4 in C-PCM water in PySCF, 2 runs (14 to 21 atoms): 155 to 214 s each on 8 vCPUs (AMD EPYC).", "relaxation of the likeliest forms by B3LYP-D4 in C-PCM water, in PySCF, 3 runs (3 to 14 atoms): 17 to 282 s each on 4 vCPUs (AMD EPYC).", "vibrations by B3LYP-D4 in C-PCM water, in PySCF, 3 runs (3 to 14 atoms): 5 to 464 s each on 4 vCPUs (AMD EPYC).", "def2-TZVPD single points in PySCF, in four functionals in SMD water, and in ωB97M-V also in C-PCM and a vacuum, 12 runs (3 to 23 atoms): 11 to 1,131 s each on 4 vCPUs (AMD EPYC).", "vibrations by B3LYP-D4 in C-PCM water, in PySCF, 5 runs (15 to 26 atoms): 211 to 1,061 s each on 16 vCPUs (AMD EPYC, Intel Xeon).", "a search for forms with more bound waters by a learned potential (OrbMol-v2, with a cheap continuum), with single points by B3LYP-D4 in C-PCM water in PySCF, 2 runs (21 to 26 atoms): 96 to 101 s each on 8 vCPUs (AMD EPYC, Intel Xeon).", "a search of outer waters by a learned potential (OrbMol-v2, with a cheap continuum), 10 runs (50 to 62 atoms): 494 to 1,792 s each on 32 vCPUs (AMD EPYC, Intel Xeon).", "relaxation with outer waters by B3LYP-D4 in C-PCM water, in PySCF, 15 runs (50 to 59 atoms): 437 to 1,885 s each on 16 vCPUs (AMD EPYC, Intel Xeon).", "a search of outer waters by a learned potential (OrbMol-v2, with a cheap continuum), with a closed-shell stand-in for the centre, 7 runs (51 to 62 atoms): 645 to 2,102 s each on 32 vCPUs (AMD EPYC, Intel Xeon).", "vibrations with outer waters by B3LYP-D4 in C-PCM water, in PySCF, 15 runs (50 to 59 atoms): 965 to 2,496 s each on 32 vCPUs (AMD EPYC, Intel Xeon).", "def2-TZVPD single points in PySCF, in three functionals in SMD water, 6 runs (50 to 51 atoms): 689 to 1,152 s each on 16 vCPUs (AMD EPYC, Intel Xeon).", "a search by a learned potential (OrbMol-v2, with a cheap continuum), with single points and forces by B3LYP-D4 in C-PCM water in PySCF (32 atoms): 814 s on 16 vCPUs (Intel Xeon).", "def2-TZVPD single points in PySCF, in four functionals in SMD water, and in ωB97M-V also in C-PCM and a vacuum (26 atoms): 677 s on 8 vCPUs (Intel Xeon).", "relaxation of the likeliest forms by B3LYP-D4 in C-PCM water, in PySCF (23 atoms): 133 s on 16 vCPUs (AMD EPYC).", "def2-TZVPD single points in PySCF, in three functionals in SMD water, 4 runs (59 to 62 atoms): 843 to 1,551 s each on 32 vCPUs (AMD EPYC, Intel Xeon).", "relaxation with outer waters by B3LYP-D4 in C-PCM water, in PySCF, 2 runs (62 atoms): 682 to 1,272 s each on 32 vCPUs (Intel Xeon)."]}